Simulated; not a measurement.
{"formula": "KNaGa2H8", "space_group": "R-3m", "property": "refractive index and optical absorption", "method": {"name": "r²SCAN by independent particles, moved to HSE06's gap, without excitons, local fields, phonons or spin–orbit coupling", "program": "dft", "known_error": "In our tests on 54 crystals with direct gaps over 1.2 eV, it missed the refractive index measured below the gap by 3% on average, while Abbe numbers were about a quarter too high, and absorption near the edge was often only half the measured."}, "notes": ["Coordinates of k are in the reciprocal axes of the conventional cell.", "The remaining notes are on the crystal's structure and ground state.", "The gap in r²SCAN is typically 20 to 30% too narrow, by our tests."], "structure": {"cell": {"a": 5.363, "c": 19.164}, "sites": [["K", "3a", 0, 0, 0], ["Na", "3b", 0, 0, 0.5], ["Ga", "6c", 0, 0, 0.2298], ["H", "6c", 0, 0, 0.1476], ["H", "18h", 0.1603, 0.8397, 0.2584]], "relaxed_in": "r²SCAN", "starting_structure": "a calculated one, made by putting other elements into a structure from the Materials Project or the Crystallography Open Database and relaxing it with the learned potential PET-OMat"}, "values": {"refractive_index_at_long_wavelengths": 1.69, "electronic_permittivity": 2.86, "refractive_index_at_589_nm": 1.72, "refractive_index_at_589_nm_by_polarisation": {"across c": 1.73, "along c": 1.71}, "birefringence_at_long_wavelengths": 0.018, "birefringence_at_589_nm": 0.021, "abbe_number": 30, "onset_of_direct_absorption_at_1_per_μm_eV": 6.3, "onset_above_band_gap_eV": 0.72, "onset_of_direct_absorption_at_10_per_μm_eV": 6.58, "direct_absorption_at_589_nm_per_μm": 0, "efficiency_of_an_ideal_solar_cell_0.5_μm_thick_by_direct_absorption_percent": 0.0}, "ground_state": {"method": "r²SCAN", "program": "dft", "energy_above_hull_meV_per_atom": 0, "magnetic_order": "none"}, "notes_on_the_results": {"notes": ["Every transition is moved up by 0.66 eV, which makes the least direct gap 6.06 eV, as in HSE06. The band gap in HSE06 is 5.57 eV, and without phonons nothing is absorbed between the two.", "The transition across r²SCAN's least direct gap, at the zone-boundary point k = (0, 0, 1.5), is forbidden or nearly so: its Kane energy 2|p|²/m is under 0.01 eV. The first transition at that point whose mean Kane energy is 1 eV or more lies 0.42 eV higher.", "Some polarisation reaches 1 per μm at 6.23 eV, and at 6.48 eV all of them do, a spread of 0.25 eV. By axis, it is first reached at 6.23 eV across c and 6.48 eV along c.", "Up to 13 eV, the mean ε₂, smoothed by 0.1 eV, has peaks of 6.6 at 7.2 eV and 6.5 at 8.2 eV.", "The onsets share the error of HSE06's gap. In our tests on crystals other than halides to which it gave 4 to 6 eV, HSE06 missed 14 measured band gaps by 0.4 eV on average, nearly always too narrow, and 28 edges of absorption by as much, either way."]}, "run_times": {"this_property": ["HSE06 single point with band energies (12 atoms, 36 k-points, bands at 2 k-points): 9 s on 16 vCPUs (Intel Xeon).", "r²SCAN single point with independent-particle optics (12 atoms, 128 k-points, 62 bands, k·p interpolation between the k-points): 25 s on 4 vCPUs (Intel Xeon).", "r²SCAN single point with independent-particle optics (12 atoms, 128 k-points, 1 k-point for the optics, 23 empty bands): 10 s on 4 vCPUs (Intel Xeon).", "Together these used 4.7 vCPU-minutes."]}}